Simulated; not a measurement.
{"formula": "La7NiPt4", "space_group": "Cm", "property": "plasma frequency and Fermi velocity", "method": {"name": "r²SCAN", "program": "The DFT code and BoltzTraP2 26.3.1", "known_error": "In our tests on 28 metals, its plasma frequencies missed the measured ones by 13% in the median and were mostly too high, most of all in the magnets Fe and FeSn, at 1.7 and 2.6 times the measured."}, "notes": ["BoltzTraP2 interpolated the bands from 1334 irreducible k-points. The sums over the Fermi surface are at 300 K, without spin–orbit coupling. The plasma frequency is Drude's, unscreened. All electrons are taken to have one mean free path λ, which isn't calculated. Correlations that make electrons heavier are left out."], "values": {"plasma_frequency_eV": 2.25, "rms_fermi_velocity_1e5_m_per_s": 2.63, "resistivity_times_mean_free_path_1e-16_ohm_m2": 27.7, "lowest_plasma_frequency_eV": 2.11, "highest_plasma_frequency_eV": 2.49, "resistivity_times_mean_free_path_along_best_axis_1e-16_ohm_m2": 23.8, "resistivity_times_mean_free_path_along_worst_axis_1e-16_ohm_m2": 30.9}, "structure": {"cell": {"a": 13.888, "b": 4.101, "c": 12.648, "beta": 103.98}, "sites": [["La", "2a", 0, 0, 0], ["La", "2a", 0.0846, 0, 0.5632], ["La", "2a", 0.3036, 0, 0.4195], ["La", "2a", 0.3863, 0, 0.7288], ["La", "2a", 0.5492, 0, 0.2767], ["La", "2a", 0.6973, 0, 0.8343], ["La", "2a", 0.7777, 0, 0.1417], ["Ni", "2a", 0.1589, 0, 0.2069], ["Pt", "2a", 0.0419, 0, 0.7815], ["Pt", "2a", 0.344, 0, 0.9648], ["Pt", "2a", 0.7396, 0, 0.5986], ["Pt", "2a", 0.9289, 0, 0.3523]], "relaxed_in": "r²SCAN", "starting_structure": "a calculated one from the Alexandria database"}, "ground_state": {"method": "r²SCAN", "program": "dft", "energy_above_hull_meV_per_atom": 33, "magnetic_order": "none"}, "notes_on_the_results": {"notes": ["The plasma frequency is 2.49 eV normal to the bc plane, 2.13 along c and 2.11 along b, with a root mean square of 2.25. On their own k-mesh, these sums have 0.82 states per eV and atom at the Fermi level.", "The resistivity times λ is 23.8 × 10⁻¹⁶ Ω m² at 3° from the normal to the bc plane, 29.6 at 3° from c and 30.9 along b, with a harmonic mean of 27.7."]}, "run_times": {"this_property": ["r²SCAN single point with band energies, 8 runs (12 atoms, 150 k-points): from 36 s (bands at 64 k-points) to 2.7 min (bands at 667 k-points) on 16 vCPUs (AMD EPYC), summing to 13 min.", "BoltzTraP2, band interpolation and Boltzmann transport, 4 runs (12 atoms, 8 bands): from 3 s (64 irreducible k-points) to 9 s (1,334 irreducible k-points) on 4 vCPUs (AMD EPYC), summing to 19 s.", "Together these used 3.5 vCPU-hours."]}}